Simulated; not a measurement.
{"formula": "Ce3CuSiS7", "space_group": "P6_3", "property": "band gap and magnetic moments under pressure", "method": {"name": "r²SCAN, from cells of slightly less and more volume with the shape and atoms relaxed, at 0 K", "program": "dft", "known_error": "In our tests of r²SCAN on nine mostly stiff crystals without moments, the gap's dE/d ln V was on average 1.0 eV from the measured one and its dE/dP 7 meV per GPa, though a soft crystal's error per GPa can be many times that, and those tests say nothing of a magnet's slopes."}, "notes": ["The remaining notes are on the crystal's structure and ground state.", "r²SCAN leaves the 4f electron of trivalent Ce at the Fermi level, which can make an insulator a metal. A partly filled 4f shell has several states in r²SCAN, and a calculation can end in one that is up to 0.1 eV per atom above the lowest.", "r²SCAN can choose the wrong magnetic order, or give one to a crystal that really has none."], "caution": "Some of these results are doubtful; see the notes after them.", "values": {"gap_slope_with_pressure_meV_per_GPa": null, "gap_slope_with_log_volume_eV": null, "least_direct_gap_slope_with_log_volume_eV": null, "log_moment_slope_with_log_volume": 0.11, "hydrostatic_bulk_modulus_GPa": 66.4}, "structure": {"cell": {"a": 10.251, "c": 5.823}, "sites": [["Ce", "6c", 0.1257, 0.3571, 0], ["Cu", "2a", 0, 0, 0.4729], ["Si", "2b", "1/3", "2/3", 0.5864], ["S", "2b", "1/3", "2/3", 0.2248], ["S", "6c", 0.0865, 0.2483, 0.4834], ["S", "6c", 0.1137, 0.5879, 0.7256]], "relaxed_in": "r²SCAN", "starting_structure": "a calculated one from the Materials Project"}, "ground_state": {"method": "r²SCAN", "program": "dft", "energy_above_hull_meV_per_atom": 0, "band_gap_eV": 0.81, "magnetic_order": "ferromagnetic", "kind_of_order_is_decided_in_this_method": false}, "notes_on_the_results": {"notes": ["With 2% less and more volume (steps of 0.02 in ln V), and the shape and atoms relaxed, in the same magnetic order, the pressure changes by +1.39 and −1.27 GPa, which is a bulk modulus of 66.4 GPa. Each 1% of volume changes a by 0.32% and c by 0.37%.", "The r²SCAN gap changes by −62 meV when squeezed and by +48 meV when stretched. Those make no single slope. The squeezed side alone gives a dE/d ln V of 3.12 eV and the stretched side 2.42, and neither counts as a result.", "The least direct gap changes by −62 meV when squeezed and by +49 meV when stretched. Those make no single slope. The squeezed side alone gives a dE/d ln V of 3.11 eV and the stretched side 2.43, and neither counts as a result.", "The integral of the spin density's size, which is 0.28 μB per atom, changes by −0.21% when squeezed and by +0.21% when stretched, so d ln m/d ln V is 0.11. The net moment doesn't change.", "The remaining notes are on the crystal's structure and ground state.", "The magnetic order is undecided, since the runs disagree on how the lowest states rank.", "The magnetic order is in doubt, since the runs that ranked the orders may have filled the orbitals differently.", "Beside the open 4f shell of trivalent Ce, the gap in r²SCAN usually opens at the 4f levels, and one of this size was typically a third of HSE06's in our tests."]}, "run_times": {"this_property": ["r²SCAN relaxation in a fixed cell, with its SCF unconverged, 7 runs (24 atoms, 112 k-points, spin-polarised): 5.5 to 6.8 min each on 16 vCPUs (AMD EPYC), summing to 43 min.", "r²SCAN relaxation in a fixed cell, 7 runs (24 atoms, 112 k-points, spin-polarised): from 23 min (3 steps) to 36 min (5 steps) on 16 vCPUs (AMD EPYC), summing to 3.4 h.", "r²SCAN single point with band energies, 3 runs (24 atoms, 112 k-points, bands at 34 k-points, spin-polarised): 16 to 19 min each on 16 vCPUs (AMD EPYC), summing to 52 min.", "Together these used 80 vCPU-hours."]}}